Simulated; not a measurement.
{"formula": "Tl4CdI6", "space_group": "P4/mnc", "property": "an insulator's quasiparticle gap, as photoemission measures it", "method": {"name": "G₀W₀, starting from the crystal as relaxed in r²SCAN+rVV10", "program": "dft", "settings": {"start": "PBE"}, "as_run": ["G₀W₀ from PBE, by the DFT code, on the structure that r²SCAN+rVV10 relaxed in the DFT code, with the screening's full dependence on frequency and without spin–orbit coupling or phonons."], "by_quantity": ["band gap, least direct gap: G₀W₀ from PBE"], "in_general": "One step of many-body perturbation theory corrects a starting functional's band edges for screened exchange and correlation. Excitons, phonons and spin–orbit coupling, which usually lower absorption edges, are left out. Started from r²SCAN it averaged 0.1 eV above 24 simple solids' measured gaps, and started from HSE06 0.3, scattering by 0.2. From r²SCAN, shallow filled d levels left gaps too narrow, by 1.4 eV in CuCl and 0.5 in ZnO, probably partly because our basis is incomplete. The DFT code calculates the quasiparticle levels. Our own scripts extrapolate them in plane waves and k-points, interpolate the corrections onto the crystal's denser bands, and for heavy atoms may estimate spin–orbit coupling from its effect in r²SCAN.", "caveats": ["One step of GW depends on its start. From PBE it usually leaves gaps too narrow, most with shallow filled d levels, or where it more than doubles PBE's gap."]}, "notes": ["G₀W₀ from PBE, by the DFT code, on the structure that r²SCAN+rVV10 relaxed in the DFT code, with the screening's full dependence on frequency and without spin–orbit coupling or phonons."], "values": {"band_gap_by_G₀W₀_from_PBE_in_eV": 3.03, "least_direct_gap_by_G₀W₀_from_PBE_in_eV": 3.03, "excess_of_the_least_direct_gap_over_the_band_gap_by_G₀W₀_from_PBE_in_eV": 0}, "structure": {"cell": {"a": 9.102, "c": 9.706}, "sites": [["Tl", "8g", 0.1457, 0.6457, 0.25], ["Cd", "2a", 0, 0, 0], ["I", "4e", 0, 0, 0.2933], ["I", "8h", 0.1417, 0.3122, 0]], "relaxed_in": "r²SCAN+rVV10", "starting_structure": "a measured one from the Crystallography Open Database"}, "notes_on_the_results": {"notes": ["Band gap by G₀W₀: 3.03 eV, direct, at Γ.", "In PBE, G₀W₀'s two edge states lie 1.97 eV apart. With bare exact exchange in place of PBE's exchange and correlation they would lie 7.3 eV apart, so screening takes back 4.3 eV. The quasiparticles' weights Z are 0.77 at the top and 0.80 at the bottom.", "Convergence: 8 k-points, with the screening and the empty bands cut off at 100 eV, give an unconverged 2.84 eV. Extrapolating the mesh, from 4 and 8 points, changes that by +0.01 eV. Extrapolating the basis, by runs with harder PAW files and cutoffs of up to 260 eV on a coarser mesh, and by a remainder that is fitted to higher cutoffs in small cells, changes it by +0.19 eV. The numerical error is about ±0.06 eV, mostly from the basis.", "Spin–orbit coupling narrows r²SCAN's gap by 0.39 eV."], "on_the_method": {"caveats": ["The numerical error is about ±0.06 eV, mostly from the basis."], "uncertainty_of_the_calculation": {"band gap": "0.06 eV"}}}, "run_times": {"this_calculation": ["G₀W₀@PBE quasiparticle energies with their ground state, 2 runs (22 atoms): 2.3 min (1 k-point, 2,171 bands, 105 eV screening cutoff) and 6.4 min (4 k-points, 2,000 bands, 100 eV screening cutoff) on 16 vCPUs (AMD EPYC).", "G₀W₀@PBE quasiparticle energies with their ground state, 3 runs (22 atoms): from 3.5 min (1 k-point, 4,076 bands, 165 eV screening cutoff) to 35 min (2×2×2 k-mesh, 2,000 bands, 100 eV screening cutoff) on 60 vCPUs (AMD EPYC), summing to 64 min.", "G₀W₀@PBE quasiparticle energies with their ground state (22 atoms, 1 k-point, 2,000 bands, 100 eV screening cutoff): 3.9 min on 4 vCPUs (AMD EPYC).", "r²SCAN single point, 2 runs (22 atoms): 15 s (3×3×3 k-mesh) and 28 s (54 k-points) on 4 vCPUs (AMD EPYC).", "r²SCAN single point with band energies (22 atoms, 3×3×3 k-mesh, bands at 52 k-points): 17 s on 16 vCPUs (AMD EPYC).", "r²SCAN single point with band energies (22 atoms, 3×3×3 k-mesh, bands at 5 k-points): 17 s on 4 vCPUs (AMD EPYC).", "r²SCAN+SOC single point with band energies (22 atoms, 3×3×3 k-mesh, with a search for the band edges over many further k-points): 61 s on 16 vCPUs (AMD EPYC).", "Together these used 67 vCPU-hours."]}}